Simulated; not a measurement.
{"formula": "SrCu2GeSe4", "space_group": "Ama2", "property": "quasiparticle band gap", "method": {"name": "G₀W₀ from r²SCAN with the DFT code's correction for the incomplete basis, without phonons or spin–orbit coupling, but for the values that name the coupling", "program": "The DFT code, with the basis correction from", "known_error": "In our tests on 40 compounds of Cu, G₀W₀ from r²SCAN with the basis correction and the self-energy's diagonal alone missed 26 measured band gaps by 0.3 eV on average (by 14% in the median) and by 0.8 at worst, and was too wide in 6 and too narrow in 20. It lay from 0.19 eV below to 0.78 eV above the 14 measured optical gaps, which excitons can lower, and differed from them by 7% in the median. Spin–orbit coupling was included in those tests."}, "notes": ["For the gap with spin–orbit coupling, each band edge is moved as the coupling moves it in r²SCAN.", "Coordinates of k are in the reciprocal axes of the conventional cell."], "structure": {"cell": {"a": 10.763, "b": 10.816, "c": 6.57}, "sites": [["Sr", "4a", 0, 0, 0], ["Cu", "8c", 0.1301, 0.2189, 0.4054], ["Ge", "4b", 0.25, 0.3536, 0.903], ["Se", "4b", 0.25, 0.0522, 0.2451], ["Se", "4b", 0.25, 0.3934, 0.2587], ["Se", "8c", 0.0765, 0.2471, 0.7589]], "relaxed_in": "r²SCAN", "starting_structure": "a calculated one from the Materials Project"}, "values": {"band_gap_eV": 1.76, "gap_type": "indirect", "valence_top_at": "zone-boundary point k = (0, 1, 0)", "conduction_bottom_at": "near k = (0, 0, 0.65)", "least_direct_gap_eV": 1.9, "least_direct_gap_at": "near k = (0, 1, 0.26)", "numerical_error_eV": 0.25, "quasiparticle_weight_at_valence_top": 0.71, "quasiparticle_weight_at_conduction_bottom": 0.77, "gap_between_the_same_states_in_r²SCAN_eV": 0.92, "gap_between_the_same_states_with_bare_exchange_eV": 8.9, "band_gap_with_spin_orbit_eV": 1.76, "least_direct_gap_with_spin_orbit_eV": 1.9}, "ground_state": {"method": "r²SCAN", "program": "dft", "energy_above_hull_meV_per_atom": 12, "band_gap_eV": 0.92, "magnetic_order": "none"}, "notes_on_the_results": {"notes": ["On 32 k-points, with the screening and the empty bands cut off at 100 eV, G₀W₀'s gap is an unconverged 1.39 eV between the final edge states. Extrapolating the mesh, from 18 and 32 points, changes that by +0.02 eV. The DFT code's own correction for the incomplete basis, taken from two further runs on that finer mesh, one without it and one with it and with the program's own choice of bands and screening cutoff, changes it by +0.34 eV. An edge lies between the mesh's points, where the correction is interpolated. The numerical error is about ±0.25 eV, mostly from the basis. The basis's share of that error isn't measured for this crystal, but is taken as 40% of the correction, and at least 0.25 eV.", "The compact d levels of Cu converge very slowly with the basis in GW, so where they form a band edge, the gap rests on the DFT code's correction for that basis, and may be off by a few tenths of an eV.", "Spin–orbit coupling changes r²SCAN's gap by under 0.02 eV.", "As is usual, this G₀W₀ takes only the self-energy's diagonal, and linearises the quasiparticle equation. The weights Z are from the runs without the basis correction.", "The DFT code gives the quasiparticle levels and their correction for the basis, and our own scripts extrapolate them in k-points and interpolate them onto a denser mesh of k-points."]}, "run_times": {"this_property": ["G₀W₀@r²SCAN quasiparticle energies with their ground state (16 atoms, 18 k-points, 994 bands, 100 eV screening cutoff): 61 s on 16 vCPUs (AMD EPYC).", "G₀W₀@r²SCAN quasiparticle energies with their ground state (16 atoms, 32 k-points, 994 bands, 100 eV screening cutoff): 46 s on 60 vCPUs (Intel Xeon).", "r²SCAN single point with band energies, 2 runs (16 atoms, 75 k-points): 26 s (bands at 2 k-points) and 34 s (bands at 9 k-points) on 4 vCPUs (AMD EPYC).", "G₀W₀@r²SCAN quasiparticle energies without the basis correction, with their ground state (16 atoms, 32 k-points, 994 bands, 100 eV screening cutoff): 13 min on 4 vCPUs (Intel Xeon).", "G₀W₀@r²SCAN quasiparticle energies with the basis correction, with their ground state (16 atoms, 32 k-points, 629 bands, 100 eV screening cutoff): 12 min on 4 vCPUs (Intel Xeon).", "r²SCAN+SOC single point with band energies (16 atoms, 48 k-points, with a search for the band edges over many further k-points): 49 s on 16 vCPUs (AMD EPYC).", "Together these used 3.0 vCPU-hours."]}}